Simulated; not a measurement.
{"formula": "SrLaGa3O7", "space_group": "Cmm2", "property": "point defect", "of": {"defect": "Y on Sr's site"}, "method": {"name": "r²SCAN supercell at one k-point, searched from several starting structures in PBEsol, corrected for its size, and set against HSE06's band edges", "program": "VASP 6.6.1, with our DFT code for the band edges and the permittivity, and pydefect 0.10.1 for the correction"}, "notes": ["Charges from +1 to −1 were calculated, in a supercell of 48 atoms whose images lie 9.7 Å apart. There, at one mean-value k-point, away from Γ, VASP relaxed eleven defect structures with PBEsol, and then, with r²SCAN, the best at each charge that the defect held. A relaxation stops, often at its first step in the second functional, once it is predicted to gain under 4 meV more in the first or 8 meV in the second, and that gain is counted. One that runs out of steps may have up to 50 meV left. The size correction (after Kumagai and Oba) uses a static permittivity of 9.1 to 14.4 by axis.", "Only the nearest neighbours are listed, so longer bonds may be left out. Where Y has a partly filled d shell, its levels are less sure, since r²SCAN misplaces such a shell. HSE06 often makes so wide a gap too narrow, by a few tenths of an eV or, in the widest, by over 2 eV, so levels may lie further from one edge or both than is given, and one just inside the true gap may be missed. The edges' error also passes into the formation energies of charged states, and of those with a shallow or localised carrier.", "The remaining notes are on the crystal's structure and ground state.", "The gap in r²SCAN is typically 20 to 30% too narrow, by our tests."], "caution": "Some of these results are doubtful; see the notes after them.", "values": {"host_band_gap_eV": 5.04, "stable_charges": null, "transition_levels": [{"charges": "+1/0", "above_valence_band_eV": null, "below_conduction_band_eV": null}, {"charges": "0/-1", "above_valence_band_eV": null, "below_conduction_band_eV": null}], "formation_energy_with_fermi_level_at_valence_band_top_eV": {"+1": -2.94, "0": null, "-1": 6.33}, "formation_energy_with_fermi_level_in_mid_gap_eV": -0.42, "growth_for_these_energies": {"favours_the_defect": "most", "chemical_potentials_from_elements_at_0_K_eV": {"Y": -4.65, "Sr": -3.23}, "in_equilibrium_with": ["elemental Ga", "solid LaGaO₃ from the Materials Project", "solid Y₃Ga₅O₁₂ from the Materials Project"]}, "unpaired_electrons": {"+1": 0, "0": 1, "-1": 0}}, "structure": {"cell": {"a": 11.395, "b": 11.372, "c": 5.336}, "sites": [["Sr", "4e", 0, 0.1616, 0], ["La", "4d", 0.3364, 0, 0.0173], ["Ga", "4c", 0.25, 0.25, 0.51], ["Ga", "4d", 0.144, 0, 0.4751], ["Ga", "4e", 0, 0.3565, 0.5426], ["O", "2a", 0, 0, 0.3273], ["O", "2b", 0, 0.5, 0.7067], ["O", "4d", 0.1485, 0, 0.8119], ["O", "4e", 0, 0.3683, 0.205], ["O", "8f", 0.1264, 0.2918, 0.7114], ["O", "8f", 0.2158, 0.1241, 0.305]], "relaxed_in": "r²SCAN", "starting_structure": "a calculated one from the Alexandria database"}, "ground_state": {"method": "r²SCAN", "program": "our DFT code", "energy_above_hull_meV_per_atom": 0, "magnetic_order": "none"}, "notes_on_the_results": {"notes": ["Aligned by the mean electrostatic potential, HSE06's valence-band top lies 0.75 eV below r²SCAN's, and its conduction-band bottom 0.33 eV above r²SCAN's, whose gap is 3.97 eV with the supercell's settings. Unless it is said below, a deep level stays put while those edges move, so its depth changes by that edge's shift.", "At a charge of +1, it has 8 O at 2.37 to 2.97 Å, where Sr had 8 O at 2.54 to 2.98 Å. At a charge of −1, it has 7 O at 2.35 to 2.76 Å, where Sr had 8 O at 2.54 to 2.98 Å (of which 1 O is now 3.23 Å away), and one O atom has moved 0.7 Å towards the defect's site. At a charge of 0 the defect has the localised electron. 33% of its orbital is on one Ga, with 43% in all on three O nearby. The Ga's 4 bonds to O, of 1.81 to 1.87 Å, lengthen by between 0.09 and 0.13 Å. The Ga moves 0.32 Å relative to those neighbours.", "The following capture's numbers are only for information, and aren't settled, since the energy of one of its two charges isn't. At a charge of 0 the defect can capture a hole from the valence-band top, which frees 4.63 eV. The atoms then move, by 3.5 amu^½ Å in mass-weighted distance, and give 1.83 eV to phonons, so the emission peaks at 2.81 eV. Of that relaxation, 0.45 eV is the correction for the cell's size, mostly for the ions' polarisation beyond it. The motion and its forces are only those within the cell. By the forces that set off that motion, the phonons' mean energy is 50 meV, and so the Huang–Rhys factor is 37. That makes the band 0.71 eV wide at half its height in the cold, and 0.82 eV at 300 K. The two states' parabolas cross 1.1 eV up, which is the classical barrier to capture without light. Any error in HSE06's gap passes into these energies.", "At a charge of 0 the electron is loosely trapped. In our tests such ones came out up to 1.1 eV deeper than in HSE06, so that charge's energy and levels aren't settled.", "These numbers aren't settled, and are only for information. The charges that came out stable are +1, 0 and −1. With the Fermi level at the valence-band top, the formation energy came out at 1.69 eV at a charge of 0. A localised carrier's energy is from an orbital of the distorted cell without it, and moves with its band edge from r²SCAN to HSE06. Counted from the valence-band top, the runs put the level (+1/0) at 4.63 eV and the level (0/−1) at 4.64 eV.", "O₂ is taken as no richer than at 1000 K and 1 bar, and all else is at 0 K. With the Fermi level less than 2.94 eV above the valence-band top its energy is below zero, so it would form until it had pushed the Fermi level back."], "on_the_method": {"known_error": "Twenty donors' levels were 0.15 eV from measured ones on average, but the seven deeper than 0.1 eV were 0.4 off and the worst 1.4; formation energies were 0.5 eV off for Schottky and Frenkel pairs, nearly all in halides, and a like calculation of neutral oxygen vacancies was 0.8 eV off."}}, "run_times": {"this_property": ["Our DFT code, r²SCAN single point (24 atoms, 24 k-points): 16 s on 4 vCPUs (AMD EPYC).", "Our DFT code, HSE06 single point with band energies (24 atoms, 16 k-points, bands at 1 k-point): 93 s on 16 vCPUs (AMD EPYC).", "Our DFT code, r²SCAN single point with band energies (24 atoms, 54 k-points, bands at 4 k-points): 26 s on 4 vCPUs (AMD EPYC).", "Our DFT code, r²SCAN DFPT Γ-point phonons, permittivity and Born charges with their ground state (24 atoms, 24 k-points, further k-points of its own for the field's response): 74 s on 16 vCPUs (AMD EPYC).", "pydefect, finite-size charge corrections, 17 runs: 2 to 3 s each on 4 vCPUs (Intel Xeon), summing to 37 s.", "Its runs, timed or not, include those on the perfect crystal, and any on an element, but not those behind its hull of competing phases."]}}